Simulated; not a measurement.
{"formula": "MgAu2F12", "space_group": "C2/c", "property": "relaxed structure and formation energy", "method": {"name": "r²SCAN", "program": "our DFT code", "known_error": "On oxides and halides in our tests, it missed measured formation enthalpies by 0.07 eV per atom and volumes by 1% on average. Its competing phases and elements may have used one too. Put on one zero, their energies agreed within 0.13 meV per atom in nine of ten, but about one magnetic run in fifty ended in another state."}, "notes": ["A learned potential took the relaxation's first steps, and DFT finished it. No distortion of lower symmetry was looked for, except any that an order of spins or orbitals brings, so the crystal may be unstable against one.", "The values with spin–orbit coupling rest on a further run, with no atom moved. All the others leave it out. In our tests on six compounds, our DFT code and VASP differed by 0.01 eV per atom on average in the coupling's effect on the formation energy.", "The hull is built from a list of measured and predicted phases of these elements, in the same method. Most of those were relaxed by a learned potential and then loosely by DFT, which in a few left the potential's cell as it was.", "In our tests the cohesive energies of 22 transition metals missed by 0.4 eV per atom on average, and a compound carries its elements' errors in proportion.", "A label such as F1 counts that element's sites, in the structure's order.", "The formation energy is relative to hcp Mg, fcc Au and F₂ molecules.", "In our tests on compounds of Rh, Ir, Pd, Pt or Au with oxygen or a halogen, the gap in r²SCAN was typically 30 to 50% narrower than HSE06's, which may itself be too wide."], "values": {"formation_energy_eV_per_atom": -1.585, "energy_above_hull_meV_per_atom": 0, "cohesive_energy_eV_per_atom": 2.86, "band_gap_eV": 2.46, "gap_is_direct": true, "least_direct_gap_eV": 2.46, "density_g_per_cm3": 5.51, "volume_Å3_per_atom": 12.99, "magnetic_order": "none", "formation_energy_with_spin_orbit_eV_per_atom": -1.621, "band_gap_with_spin_orbit_eV": 2.46, "least_direct_gap_with_spin_orbit_eV": 2.46, "dimensions_of_bonding": 3, "is_polar": false, "nearest_neighbours_Å": {"Au–F": 1.88, "Mg–F": 2.01}, "neighbours": {"Mg": "6 F at 2.01 Å [MgF₆ octahedron, angles 87 to 95°]", "Au": "6 F (3 at 1.88 and 3 at 1.95 Å) [AuF₆ octahedron]", "F1, F2 and F4": "1 Au at 1.95 Å and 1 Mg at 2.01 Å", "F3, F5 and F6": "1 Au at 1.88 Å"}, "shortest_distances_of_other_pairs_Å": {"Mg–Au": 3.66}, "lowest_mixture_of_other_formulas": [{"formula": "AuF5", "space_group": "P2_1/c", "share_of_atoms": 0.8, "formation_energy_eV_per_atom": -0.942, "structure_is_by_analogy": true}, {"formula": "MgF2", "space_group": "P4_2/mnm", "share_of_atoms": 0.2, "formation_energy_eV_per_atom": -3.835, "structure_is_from": "the Materials Project"}], "energy_above_that_mixture_meV_per_atom": -64}, "structure": {"cell": {"a": 10.528, "b": 8.468, "c": 9.823, "beta": 117.09}, "sites": [["Mg", "4e", 0, 0.1655, 0.25], ["Au", "8f", 0.2486, 0.0011, 0.6231], ["F", "8f", 0.1252, 0.1582, 0.4771], ["F", "8f", 0.1258, -0.0019, 0.7238], ["F", "8f", 0.1327, 0.3501, 0.7369], ["F", "8f", 0.1314, 0.333, 0.2414], ["F", "8f", 0.1326, 0.158, 0.9922], ["F", "8f", 0.1339, 0.4956, 0.4745]], "relaxed_in": "r²SCAN", "before_relaxation": {"source": "a guess, made by putting other elements into another crystal's structure, and relaxing or resizing it with learned potentials", "space_group": "C2/c", "cell": {"a": 10.618, "b": 8.471, "c": 9.804, "beta": 117.45}, "sites": [["Mg", "4e", 0, 0.1621, 0.25], ["Au", "8f", 0.2494, 0.0058, 0.6282], ["F", "8f", 0.124, 0.162, 0.4801], ["F", "8f", 0.1275, 0.0034, 0.7298], ["F", "8f", 0.1301, 0.3569, 0.729], ["F", "8f", 0.1318, 0.3257, 0.2369], ["F", "8f", 0.1344, 0.1543, 0.9968], ["F", "8f", 0.1344, 0.4905, 0.4696]]}}, "notes_on_the_results": {"notes": ["Through its 6 F, Mg shares corners with 6 Au. Through its 6 F, Au shares corners with 3 Mg.", "The AuF₅ in the mixture lies 9 meV per atom below a measured form, which is in space group Pnma (COD 1510145).", "Learned potentials relaxed some other structures of this formula and put them higher, and DFT didn't calculate them. The nearest is in space group P-4m2, and is estimated to lie about 135 meV per atom higher.", "The relaxed crystal is itself among the listed phases, one built by analogy with a form of CdAu₂F₁₂.", "No moments survive from a start with parallel spins.", "The band gap is direct, at the zone-boundary point k = (0.5, 0.5, 0). Here k is in the reciprocal axes of the conventional cell."]}, "run_times": {"relaxation_and_ground_state": ["The learned potential PET-MAD, first guess at the structure, which DFT may not use (30 atoms): 18 s on 4 vCPUs (Intel Xeon).", "Our DFT code, r²SCAN single point, 2 runs (30 atoms): 16 s (128 k-points) and 17 s (36 k-points, spin-polarised) on 16 vCPUs (AMD EPYC).", "Our DFT code, r²SCAN single point (30 atoms, 18 k-points): 14 s on 4 vCPUs (AMD EPYC).", "Our DFT code, r²SCAN relaxation (30 atoms, 36 k-points, 6 steps): 16 s on 16 vCPUs (AMD EPYC).", "Our DFT code, r²SCAN single point with band energies, 2 runs (30 atoms, 36 k-points): 19 s (bands at 58 k-points) and 20 s (bands at 72 k-points) on 16 vCPUs (AMD EPYC).", "Our DFT code, r²SCAN+SOC single point with band energies (30 atoms, 18 k-points, bands at 10 k-points): 24 s on 16 vCPUs (AMD EPYC).", "Together these used 32 vCPU-minutes."]}}